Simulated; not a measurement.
{"formula": "Rb2AgNbS4", "space_group": "Fddd", "property": "refractive index and optical absorption", "method": {"name": "r²SCAN+rVV10 by independent particles, moved to HSE06's gap, without excitons, local fields, phonons or spin–orbit coupling", "program": "dft", "known_error": "In our tests on 54 crystals with direct gaps over 1.2 eV, it missed the refractive index measured below the gap by 3% on average, while Abbe numbers were about a quarter too high, and absorption near the edge was often only half the measured."}, "notes": ["The onsets share the error of HSE06's gap. In our tests on nine compounds of Cu with an early transition metal, HSE06 was usually too wide, by 0.3 eV on average, and in two such oxides of Ag it was within 0.25.", "Coordinates of k are in the reciprocal axes of the conventional cell.", "The remaining notes are on the crystal's structure and ground state.", "r²SCAN+rVV10 puts Cu's and Ag's filled d levels too high, so such a compound's gap is typically 0.6 to 1.1 eV too narrow, and can close."], "structure": {"origin_choice": 2, "cell": {"a": 5.906, "b": 13.459, "c": 23.266}, "sites": [["Rb", "16g", 0.125, 0.125, 0.4443], ["Ag", "8a", 0.125, 0.125, 0.125], ["Nb", "8b", 0.125, 0.125, 0.625], ["S", "32h", 0.0917, 0.2737, 0.9322]], "relaxed_in": "r²SCAN+rVV10", "starting_structure": "a measured one from the Crystallography Open Database"}, "values": {"refractive_index_at_long_wavelengths": 2.16, "electronic_permittivity": 4.67, "refractive_index_at_589_nm": 2.29, "refractive_index_at_589_nm_by_polarisation": {"along a": 2.37, "along b": 2.27, "along c": 2.23}, "birefringence_at_long_wavelengths": 0.124, "birefringence_at_589_nm": 0.146, "abbe_number": 11, "onset_of_direct_absorption_at_1_per_μm_eV": 3.2, "onset_above_band_gap_eV": 0.07, "onset_of_direct_absorption_at_10_per_μm_eV": 3.55, "direct_absorption_at_589_nm_per_μm": 0, "efficiency_of_an_ideal_solar_cell_0.5_μm_thick_by_direct_absorption_percent": 2.8}, "ground_state": {"method": "r²SCAN+rVV10", "program": "dft", "energy_above_hull_meV_per_atom": 0, "magnetic_order": "none"}, "notes_on_the_results": {"notes": ["Every transition is moved up by 0.68 eV, which makes the least direct gap 3.15 eV, as in HSE06. The band gap in HSE06 is 3.13 eV, and without phonons nothing is absorbed between the two.", "The transition across r²SCAN+rVV10's least direct gap, at a point near k = (0.48, 0, 0), is weak: its Kane energy 2|p|²/m is 0.20 eV, as a mean over polarisations (0.00 along a, 0.60 along b and 0.00 along c). The first transition at that point whose mean Kane energy is 1 eV or more lies 1.13 eV higher.", "Some polarisation reaches 1 per μm at 3.16 eV, and at 3.58 eV all of them do, a spread of 0.42 eV. By axis, it is first reached at 3.58 eV along a, 3.16 eV along b and 3.27 eV along c.", "Up to 10 eV, the mean ε₂, smoothed, has 5 peaks, of which the lowest in energy and the most prominent are 4.3 at 3.8 eV, 5.6 at 4.8 eV, 6.5 at 5.9 eV and 3.7 at 9.3 eV.", "Sunlight (AM1.5G) offers 1.2 mA/cm² above the band gap of 3.13 eV, of which a film 500 nm thick on a mirror, with no reflection at its front, absorbs 1.1. With only the radiative loss of a perfect absorber with that gap, a film's efficiency would be 2.8%."]}, "run_times": {"this_property": ["HSE06 single point with band energies (16 atoms, 24 k-points, bands at 2 k-points): 38 s on 16 vCPUs (AMD EPYC).", "r²SCAN+rVV10 single point with independent-particle optics, 2 runs (16 atoms, 48 k-points): 45 s (1 k-point for the optics, 40 empty bands) and 8.4 min (92 empty bands) on 4 vCPUs (AMD EPYC).", "Together these used 47 vCPU-minutes."]}}